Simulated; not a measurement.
{"formula": "BaMn4O8", "space_group": "I4/m", "property": "electric field gradients and quadrupole couplings", "method": {"name": "r²SCAN+U (U = 1.7 eV on Mn)", "program": "dft", "known_error": "In our tests on 74 crystals, none a known magnet or with a U, 83 quadrupole couplings lay typically 10% from the measured ones, but small ones can be far off, and in four salts with nearly degenerate d orbitals Fe's Mössbauer splittings were mostly 1.6 to 3 times too large."}, "notes": ["The gradients are for atoms at rest. Vzz is the tensor's principal value of largest size. A coupling is the size of eQVzz/h, for the isotope's tabulated quadrupole moment Q (Stone, IAEA, INDC(NDS)-0833, 2021). A site's number counts its element's sites in the structure's order.", "The gradients are those of the magnetic state, whose order, uneven filling of the orbitals or slight distortion can give a site a gradient or an asymmetry that the structure's symmetry forbids. Where it makes a site's atoms differ, the largest is given. An NQR line leaves out the hyperfine field of that order, which would split it.", "The remaining notes are on the crystal's structure and ground state.", "r²SCAN+U can choose the wrong magnetic order, or give one to a crystal that really has none."], "caution": "Some of these results are doubtful; see the notes after them.", "values": {"sites": {"Ba": {"Vzz_1e21_V_per_m2": 19.0, "asymmetry": 0.0, "isotope": "137Ba", "quadrupole_coupling_size_MHz": 108, "highest_NQR_line_MHz": 54.2}, "Mn": {"Vzz_1e21_V_per_m2": 1.27, "asymmetry": 0.59, "Vzz_axis": "at right angles to c", "isotope": "55Mn", "quadrupole_coupling_size_MHz": 10.1, "highest_NQR_line_MHz": 2.87}, "O1": {"Vzz_1e21_V_per_m2": -9.79, "asymmetry": 0.06, "isotope": "17O", "quadrupole_coupling_size_MHz": 6.06, "highest_NQR_line_MHz": 1.82}, "O2": {"Vzz_1e21_V_per_m2": -2.91, "asymmetry": 0.61, "isotope": "17O", "quadrupole_coupling_size_MHz": 1.8, "highest_NQR_line_MHz": 0.509}}}, "structure": {"cell": {"a": 9.622, "c": 3.11}, "sites": [["Ba", "2a", 0, 0, 0], ["Mn", "8h", 0.1516, 0.3361, 0], ["O", "8h", 0.0418, 0.6675, 0], ["O", "8h", 0.3055, 0.6507, 0]], "relaxed_in": "r²SCAN+U (U = 1.7 eV on Mn)", "starting_structure": "a calculated one from the Materials Project"}, "ground_state": {"method": "r²SCAN+U", "program": "dft", "energy_above_hull_meV_per_atom": 56, "magnetic_order": "ferromagnetic"}, "notes_on_the_results": {"notes": ["By Löwdin's projections, Mn's d orbitals hold 4.98 electrons, and dxy + dx²−y² − (dxz + dyz)/2 − dz² is −0.12, with z along the axis of Vzz. These counts move charge from anions to cations, so they compare only between sites with like neighbours, and to about 0.03 electron. A positive imbalance makes Vzz more positive, but uneven p orbitals, which aren't counted, often outweigh it.", "At Ba, O1 and O2, a coarser mesh of k-points may change the gradient by up to a quarter, or by 0.04 × 10²¹ V/m² where it is small.", "The remaining notes are on the crystal's structure and ground state.", "The crystal's relaxation began in space group C2/m with 13 atoms in the primitive cell, and ended within 0.03 Å of the higher symmetry of space group I4/m.", "Another structure of this formula, one from the Materials Project in space group P-1, lies 23 meV per atom below the crystal.", "The electrons with a U may settle in several states, and this is the lowest that a search found in this cell.", "The crystal comes out as a metal with its U, which suits insulators: a U favours moments, and an order of charges or orbitals that would open a gap can be missed."]}, "run_times": {"this_property": ["r²SCAN+U single point with electric field gradients, 2 runs (13 atoms, spin-polarised): 39 s (625 k-points) and 62 s (1,280 k-points) on 16 vCPUs (AMD EPYC).", "r²SCAN+U single point (13 atoms, 648 k-points, spin-polarised): 46 s on 16 vCPUs (AMD EPYC).", "Together these used 39 vCPU-minutes."]}}